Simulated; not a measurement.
{"formula": "Hg2Ge2AsP3", "space_group": "C2", "property": "Seebeck coefficient against doping and temperature", "of": {"carriers": "holes"}, "method": {"name": "Boltzmann equation at a constant relaxation time, on HSE06's bands with spin–orbit coupling, as our own script fitted them to its levels and r²SCAN's", "program": "The DFT code and BoltzTraP2 26.3.1", "known_error": "In our tests on five undoped semimetals at 300 K, it had the wrong sign in two, and missed the measured coefficients by 8 to 79 μV/K, while it gave another, Fe₂VAl, a false gap of about 1 eV. In later tests with the DFT code on ScAs and WSi₂, whose bands overlap by over 1 eV, it had the right signs, and missed their small coefficients by up to 7 μV/K. In our tests on 16 doped crystals with gaps under 1 eV in r²SCAN, it missed 66 measured coefficients by 20 μV/K in the median, and nine in ten by under 70."}, "notes": ["BoltzTraP2 interpolated the bands from 418 k-points that symmetry leaves distinct, and misses further points near the edges by about 4 meV.", "The undoped values hang on the gap, and the coefficient above all on the assumption that electrons and holes have the same relaxation time. At 300 and 600 K they hold only for a perfect crystal, since a real one's defects can outnumber so few carriers. At 300 K the coefficient can be tens of μV/K off, since the sums count no state over 18 kT from the Fermi level.", "Each mass is that of one parabolic band with as many holes and the same conductivity or Seebeck coefficient. Those are of the holes alone, and count the undoped crystal's own among them.", "The values without an axis are for grains of all orientations side by side. In so low a symmetry the axes are the conductivity's principal ones, which are found anew at each doping and temperature.", "While one sign of carrier conducts, the coefficient depends on how the relaxation time changes with energy, and not on its length. The second set of values has scattering in proportion to the density of states, which in doped crystals missed measurements by more, nearly always falling short, and sometimes had the wrong sign.", "Doping only moves the Fermi level in the static crystal's bands, which is crude at 10²¹ per cm³. Phonon drag and polarons are left out, and whether the crystal can be so doped or so heated isn't calculated.", "The remaining notes are on the crystal's structure and ground state.", "The ground state's two gaps alone don't show whether spin–orbit coupling has inverted the bands."], "caution": "Some of these results are doubtful; see the notes after them.", "values": {"net_doping_per_cm3": [1e+18, 1e+19, 1e+20, 1e+21], "seebeck_coefficient_microvolt_per_K": {"300 K": [330, 176, 91, 38], "600 K": [493, 314, 169, 75], "900 K": [168, 397, 232, 107]}, "seebeck_coefficient_with_scattering_by_density_of_states_microvolt_per_K": {"300 K": [219, 62, 25, 3], "600 K": [236, 170, 57, 10], "900 K": [-318, 78, 97, 21]}, "seebeck_coefficient_by_axis_microvolt_per_K": {"best conducting": {"300 K": [301, 145, 82, 35], "600 K": [463, 285, 154, 69], "900 K": [183, 375, 216, 99]}, "second": {"300 K": [386, 220, 96, 37], "600 K": [523, 339, 172, 73], "900 K": [171, 407, 234, 106]}, "third": {"300 K": [378, 211, 103, 43], "600 K": [525, 345, 190, 83], "900 K": [142, 422, 255, 116]}}, "conductivity_over_relaxation_time_1e18_per_ohm_m_s": {"300 K": [0.13, 1.0, 7.2, 51], "600 K": [0.085, 0.8, 6.7, 49], "900 K": [0.13, 0.67, 6.1, 46]}, "conductivity_over_relaxation_time_by_axis_1e18_per_ohm_m_s": {"best conducting": {"300 K": [0.25, 1.8, 9.2, 56], "600 K": [0.13, 1.2, 8.5, 54], "900 K": [0.16, 0.87, 7.4, 50]}, "second": {"300 K": [0.076, 0.76, 7.4, 48], "600 K": [0.072, 0.71, 6.7, 47], "900 K": [0.12, 0.63, 6.0, 44]}, "third": {"300 K": [0.06, 0.57, 5.0, 48], "600 K": [0.055, 0.54, 5.1, 46], "900 K": [0.11, 0.51, 4.9, 43]}}, "undoped_seebeck_coefficient_microvolt_per_K": {"300 K": -523, "600 K": -295, "900 K": -197}, "undoped_seebeck_coefficient_with_scattering_by_density_of_states_microvolt_per_K": {"300 K": -817, "600 K": -409, "900 K": -262}, "undoped_seebeck_coefficient_by_axis_microvolt_per_K": {"best conducting": {"300 K": -355, "600 K": -260, "900 K": -185}, "second": {"300 K": -651, "600 K": -308, "900 K": -198}, "third": {"300 K": -679, "600 K": -331, "900 K": -211}}, "undoped_conductivity_over_relaxation_time_1e18_per_ohm_m_s": {"300 K": 5e-05, "600 K": 0.019, "900 K": 0.18}, "undoped_conductivity_over_relaxation_time_by_axis_1e18_per_ohm_m_s": {"best conducting": {"300 K": 6.8e-05, "600 K": 0.023, "900 K": 0.21}, "second": {"300 K": 4.3e-05, "600 K": 0.017, "900 K": 0.17}, "third": {"300 K": 3.8e-05, "600 K": 0.015, "900 K": 0.15}}, "undoped_carriers_of_each_sign_per_cm3": {"300 K": 70000000000000.0, "600 K": 3.2e+16, "900 K": 3.8e+17}, "fermi_level_below_the_valence_band_top_eV": {"300 K": [-0.03, 0.04, 0.16, 0.41], "600 K": [-0.15, -0.02, 0.13, 0.39], "900 K": [-0.29, -0.12, 0.08, 0.36]}, "conductivity_mass_in_electron_masses": {"300 K": [0.22, 0.27, 0.39, 0.56], "600 K": [0.34, 0.35, 0.42, 0.58], "900 K": [0.42, 0.42, 0.46, 0.62]}, "seebeck_mass_in_electron_masses": {"300 K": [0.28, 0.36, 0.7, 1.3], "600 K": [0.53, 0.57, 0.79, 1.3], "900 K": [0.77, 0.78, 0.91, 1.3]}, "highest_power_factor_over_relaxation_time_1e10_W_per_m_K2_s": {"300 K": 7.4, "600 K": 27, "900 K": 52}, "doping_at_that_power_factor_per_cm3": {"300 K": 1e+21, "600 K": 1e+21, "900 K": 9e+20}, "seebeck_coefficient_at_that_power_factor_microvolt_per_K": {"300 K": 38, "600 K": 75, "900 K": 112}, "with_a_coefficient_of_at_least_100_microvolt_per_K": {"highest_power_factor_over_relaxation_time_1e10_W_per_m_K2_s": {"300 K": 5.6, "600 K": 26}, "doping_at_that_power_factor_per_cm3": {"300 K": 7e+19, "600 K": 5e+20}, "seebeck_coefficient_at_that_power_factor_microvolt_per_K": {"300 K": 101, "600 K": 100}}, "gap_of_these_bands_eV": 0.49}, "structure": {"cell": {"a": 12.421, "b": 5.773, "c": 5.803, "beta": 117.37}, "sites": [["Hg", "4c", 0.1303, 0, 0.8684], ["Ge", "4c", 0.1263, 0.4854, 0.38], ["As", "2a", 0, 0.7164, 0], ["P", "2b", 0, 0.2701, 0.5], ["P", "4c", 0.2494, 0.2365, 0.282]], "relaxed_in": "r²SCAN", "starting_structure": "a calculated one from the Open Quantum Materials Database"}, "ground_state": {"method": "r²SCAN", "program": "dft", "energy_above_hull_meV_per_atom": 22, "magnetic_order": "none"}, "notes_on_the_results": {"notes": ["The bands are r²SCAN's, corrected by a fit to HSE06's own levels at 41 k-points. Near the edges the fit misses a point that is left out of it by about 6 meV, on average.", "The bands have a gap of 0.49 eV, against a gap of 0.08 eV in r²SCAN with spin–orbit coupling. HSE06 was made self-consistent on a thin k-mesh, which can widen a narrow gap by about 0.05 eV.", "Within 0.3 eV of their top, the valence bands have maxima at Γ (one valley) and at Γ (one valley, 0.20 eV lower).", "The undoped crystal's own electrons and holes change the coefficient by 10 μV/K or more up to 10¹⁸ per cm³ at 900 K, and the second set's often at heavier doping and lower temperature too. Those values hang on the gap, and on giving electrons and holes the same relaxation time.", "The highest power factor is sought among the dopings of 10¹⁷ to 10²¹ per cm³ that give the coefficient the carriers' own sign, and leave the Fermi level within 0.5 eV of the gap. At 300 and 600 K it is still rising at one of those limits. At 300 and 600 K its coefficient is under 100 μV/K in size, so the carriers' own conduction of heat would leave a poor thermoelectric.", "The remaining notes are on the crystal's structure and ground state.", "In r²SCAN, a gap as narrow as this crystal's is often half the real one, or less."]}, "run_times": {"this_property": ["r²SCAN+SOC single point with band energies, 5 runs (8 atoms, 288 k-points): from 19 s (bands at 10 k-points) to 54 s (bands at 90 k-points) on 16 vCPUs (AMD EPYC), summing to 3.0 min.", "r²SCAN+SOC single point with band energies, 2 runs (8 atoms, 288 k-points): 25 s (bands at 4 k-points) and 43 s (bands at 106 k-points) on 16 vCPUs (AMD EPYC).", "Gaussian-process model of a hybrid's correction to the bands, 3 runs: 2 s each on 4 vCPUs (Intel Xeon), summing to 6 s.", "HSE06+SOC single point with band energies, 2 runs (8 atoms, 3×3×3 k-mesh, light settings): 97 s (bands at 13 k-points) and 2.0 min (bands at 18 k-points) on 16 vCPUs (AMD EPYC).", "BoltzTraP2, band interpolation and Boltzmann transport (8 atoms, 10 bands, 418 irreducible k-points): 19 s on 4 vCPUs (Intel Xeon).", "BoltzTraP2, band interpolation and search for valleys (8 atoms, 10 bands, 418 irreducible k-points): 20 s on 4 vCPUs (Intel Xeon).", "Together these used 2.1 vCPU-hours."]}}